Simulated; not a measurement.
{"formula": "Ag3SbBr8", "space_group": "R-3m", "property": "magnetic ground state among collinear orders", "method": {"name": "r²SCAN+rVV10", "program": "dft", "known_error": "On oxides and halides that come out as metals without a U in our tests, it told rightly whether a magnet has a net moment or is an antiferromagnet in 25 of 44, and gave moments to 32 of 38 that have no magnetic order. Its competing phases and elements may have used any of our builds. Put on one zero, their energies agreed within 0.13 meV per atom in nine of ten, but about one magnetic run in fifty ended in another state."}, "notes": ["The moments are spins alone, and a site's is that within a sphere whose radius is about 0.4 of its atom's shortest bond.", "A label such as Br1 counts that element's sites, in the structure's order.", "The values with spin–orbit coupling rest on a further run, with no atom moved and the spins started along c. All the others leave it out.", "Without a U, r²SCAN+rVV10 can turn an insulating oxide or halide with moments into a metal.", "r²SCAN+rVV10 can give a metal moments that are too large, or that the real one lacks, and can choose the wrong order."], "caution": "Some of these results are doubtful; see the notes after them.", "values": {"magnetic_order": "ferromagnetic", "kind_of_order_is_decided_in_this_method": true, "net_moment_μB_per_formula_unit": 1.5, "magnetisation_T": 0.052, "site_moments_μB": {"Ag": 0.15, "Sb": 0.03, "Br1": 0.2, "Br2": 0.07}, "spin_polarisation_at_fermi_level_percent": -56, "with_spin_orbit": {"sizes_of_spin_moments_μB": {"Br": {"from": 0.07, "to": 0.19}}, "net_spin_moment_μB_per_formula_unit": 1.38}, "without_it_on_the_same_k_points": {"sizes_of_spin_moments_μB": {"Br": {"from": 0.07, "to": 0.2}}, "net_spin_moment_μB_per_formula_unit": 1.46}, "list_of_orders": [{"order": "parallel spins", "energy_meV_per_magnetic_atom": 0}, {"order": "spins opposed in none of the Ag–Ag pairs at 3.98 Å and all of the Br1–Br1 pairs at 5.72 Å (0.1 μB on Ag)", "energy_meV_per_magnetic_atom": 6.6}, {"order": "spins opposed in 1/3 of the Ag–Ag pairs at 3.98 Å (0.1 μB on Ag and 0.2 μB on only half of the Br)", "energy_meV_per_magnetic_atom": 11.2}]}, "structure": {"cell": {"a": 7.964, "c": 18.353}, "sites": [["Ag", "9d", 0.5, 0, 0.5], ["Sb", "3b", 0, 0, 0.5], ["Br", "6c", 0, 0, 0.2408], ["Br", "18h", 0.1587, 0.8413, 0.5901]], "relaxed_in": "r²SCAN+rVV10", "starting_structure": "a calculated one from the Alexandria database"}, "ground_state": {"method": "r²SCAN+rVV10", "program": "dft", "energy_above_hull_meV_per_atom": 33}, "notes_on_the_results": {"notes": ["By their coarse meshes of k-points, the list's energies can be several meV off.", "The polarisation is averaged over about 0.1 eV, and is negative since it favours the minority spin.", "The crystal's relaxation began in space group C2/m with 12 atoms in the primitive cell, and ended within 0.03 Å of the higher symmetry of space group R-3m.", "This is the lowest state found from 13 collinear starts. The list's distances and energies, per Ag, are from rougher runs with fewer k-points, on the structure relaxed from parallel spins. With the two compared states relaxed and with the full k-points, the best other state lies 6.0 meV per Ag higher. The list leaves out the state without moments, which lies at +16.0.", "It isn't a half-metal: the majority spin has a gap of 2.43 eV, but the Fermi level lies 0.21 eV below it."]}}